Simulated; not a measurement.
{"subject": "Diffusion of the Sc interstitial along the coincidence interface of Al3Sc(111) with Ti(0001)", "series": ["Interstitials diffusing along the coincidence interface of Al3Sc(111) with Ti(0001), in which the moving element changes", "Diffusion of the Sc interstitial along interfaces of Al3Sc (L12), in which the liner or cap changes"], "method": "Plane-wave PAW r²SCAN, at a cutoff of 360 eV, with no spin–orbit coupling, zero-point energy, tunnelling or entropy. The periodic cell has 120 sites and one defect, 10.0 Å from its images. Its size is fixed, as are the atoms at its second interface, 14.2 Å away through the Al3Sc and 9.4 Å on the other side. The perfect crystal's cell has 108 sites, and meshes that are about as dense. A learned potential proposed the defect's forms and the hops between them, some of several atoms at once, from 4.5 Å into the Al3Sc, where heights are negative, to 1.0 Å beyond the interface. An optimiser of ours then relaxed on r²SCAN's forces the forms that might be lowest, and the forms and saddles of the lowest routes, aiming at 0.03 eV/Å, on 4 k-points and with a Gaussian smearing of 0.25 eV. Those runs had no spin. Hops in which atoms pass from site to site in a ring round the cell, or that take an antisite about half its width from the rest of the defect, were left out. Each relaxed hop was traced from end to end, in steps that move no atom by more than about 1 Å, so a short one may have no points but its ends and its top. No frequencies were calculated. Each energy is a single point on 27 k-points, with a search for lower electronic states, extrapolated from a smearing of 0.15 eV. There the program solves a few k-points and interpolates to the rest, and the search's trials take a coarser mesh. The other methods are such single points on r²SCAN's deciding structures, on 27 k-points, scaled to their own volume of Al3Sc: PBEsol (330 eV, lengths × 0.9961) and RPBE (330 eV, lengths × 1.0128). Lengths, charges and moments are r²SCAN's. A route is a chain of hops that carries the defect on without end, at least partly along the named direction, and its migration barrier is its highest point over that defect's lowest form. Forms with Sc on the other element's site, beside an extra atom of that, were sought too, and a barrier counts from one if it's lowest. Hops to them weren't sought systematically, though any that turned up count, and that atom wasn't followed away. The hops of the perfect crystal's lowest route were also offered to the search at the interface, wherever their Sc atom lies in that zone. The other element's atoms may move up to about 4 Å deeper, and forms with one well past the grain's middle were set aside. The clean interface has the crystal's composition, and a strongly bound defect may mean that a real one doesn't. Each migration barrier counts from the lowest state in its own cell, so where the interface binds the mover it can have a higher one than the crystal and still carry more.", "known_errors": "In random cases without a gap, a second search, twice as hard and on another potential, changed the easiest direction's value by 0.03 eV on average (2% of the mean value), and by over 0.1 eV in 4 of 32, and the other direction's by 0.02 eV on average (1% of the mean value), and by over 0.1 eV in 3 of 32. In tests, mostly of metals' grain boundaries, a new search in a cell of about twice the area changed the easiest direction's value by 0.15 eV on average (8% of the mean value), and by over 0.1 eV in 7 of 12, and the other direction's by 0.13 eV on average (6% of the mean value), and by over 0.1 eV in 3 of 11. One ordered boundary or interface at 0 K isn't a real one, which is more disordered and has many routes.", "lab_check": "This sort missed its lab check, of activation energies along wires' interfaces. Differences between liners or caps were off by 0.39 eV, or 128% of their measured size. Real liners and caps are often amorphous, and ours are crystals.", "clean_interface": {"method": "r²SCAN", "surface_cells_of_wire_and_partner": [1, 4], "angle_between_their_shortest_lattice_vectors_deg": 0.0, "wire_strain_percent": 0, "partner_principal_strains_percent": [-1.6, -1.6], "wire_thickness_A": 14.2, "partner_thickness_A": 9.5, "wire_atoms_in_a_full_layer": 12, "wire_atoms_added_at_the_interface": 0, "wires_outer_layers": [{"atoms": 12, "spacing_from_the_partners_first_layer_A": 2.37}], "pairs_across_the_interface": {"Al-Ti": {"shortest_A": 2.79, "within_3.37_A": {"pairs_per_nm2": 31.1, "mean_A": 2.86}}, "Sc-Ti": {"shortest_A": 3.02, "within_3.96_A": {"pairs_per_nm2": 10.4, "mean_A": 3.02}}}, "work_of_separation_J_m2": 3.39, "work_of_parting_one_layer_within_the_wire_J_m2": 2.6, "found_by": "learned potentials' searches over translations and the number of the wire's formula units, with the lowest forms relaxed in r²SCAN. The orientation and termination were chosen, and the interface was kept sharp."}, "doubts": ["Some of these results are doubtful; see the notes after them."], "in_the_perfect_crystal": [{"defect": "the Sc interstitial", "searched": {"PET-MAD": {"starts": 156, "forms": 12, "paths": 297}, "r²SCAN": {"forms": 9, "paths": 2, "further_tops_looked_at": 6}}, "forms": [{"form": "A", "antisites": ["Sc on Al"], "atoms_between_sites": ["Al", "Al"], "Sc_atom_farthest_off_a_site": {"neighbours_A": {"Al": [2.83, 2.94, 2.94, 2.95, 2.95, 2.96, 2.96, 2.96, 2.97], "Sc": [3.01, 3.01, 3.02, 3.02]}, "next_atom_beyond_those_A": 4.12, "Voronoi_volume_A3": 17.9, "from_the_nearest_Sc_site_A": 2.89}, "host_atoms_well_off_their_sites": 2, "over_the_lowest_form_eV": {"r²SCAN": 0.0}}, {"form": "B", "antisites": ["Sc on Al"], "atoms_between_sites": ["Al"], "Sc_atom_farthest_off_a_site": {"neighbours_A": {"Al": [2.92, 2.92, 2.92, 2.92, 2.92, 2.92, 2.92, 2.92], "Sc": [3.0, 3.01, 3.01, 3.01]}, "next_atom_beyond_those_A": 3.55, "Voronoi_volume_A3": 18.0, "from_the_nearest_Sc_site_A": 2.89}, "host_atoms_well_off_their_sites": 2, "over_the_lowest_form_eV": {"r²SCAN": 0.12}}, {"form": "C", "atoms_between_sites": ["Sc"], "Sc_atom_farthest_off_a_site": {"neighbours_A": {"Al": [2.58, 2.58, 2.58, 2.58, 2.59, 2.59]}, "next_atom_beyond_those_A": 3.45, "Voronoi_volume_A3": 16.3, "from_the_nearest_Sc_site_A": 3.54}, "host_atoms_well_off_their_sites": 1, "over_the_lowest_form_eV": {"r²SCAN": 0.26}}, {"form": "D", "antisites": ["Sc on Al"], "atoms_between_sites": ["Al", "Al"], "Sc_atom_farthest_off_a_site": {"neighbours_A": {"Al": [2.89, 2.89, 2.9, 2.9, 2.9, 2.9, 2.92, 2.93], "Sc": [2.97, 2.97, 2.98, 2.98]}, "next_atom_beyond_those_A": 3.98, "Voronoi_volume_A3": 17.7, "from_the_nearest_Sc_site_A": 2.89}, "host_atoms_well_off_their_sites": 1, "over_the_lowest_form_eV": {"r²SCAN": 0.41}}, {"form": "E", "antisites": ["Sc on Al"], "atoms_between_sites": ["Al", "Al"], "Sc_atom_farthest_off_a_site": {"neighbours_A": {"Al": [2.87, 2.87, 2.88, 2.88, 2.91, 2.91, 2.91, 2.91], "Sc": [2.97, 2.97, 3.0, 3.09]}, "next_atom_beyond_those_A": 4.05, "Voronoi_volume_A3": 17.7, "from_the_nearest_Sc_site_A": 2.87}, "host_atoms_well_off_their_sites": 1, "over_the_lowest_form_eV": {"r²SCAN": 0.45}}, {"form": "F", "antisites": ["Sc on Al"], "atoms_between_sites": ["Al", "Al"], "Sc_atom_farthest_off_a_site": {"neighbours_A": {"Al": [2.83, 2.83, 2.88, 2.88, 2.91, 2.91, 2.91, 2.91], "Sc": [2.94, 2.94, 3.01, 3.02]}, "next_atom_beyond_those_A": 3.96, "Voronoi_volume_A3": 17.5, "from_the_nearest_Sc_site_A": 2.85}, "host_atoms_well_off_their_sites": 1, "over_the_lowest_form_eV": {"r²SCAN": 0.46}}, {"form": "G", "antisites": ["Sc on Al"], "atoms_between_sites": ["Al", "Al"], "Sc_atom_farthest_off_a_site": {"neighbours_A": {"Al": [2.8, 2.86, 2.87, 2.88, 2.89, 2.91, 2.92, 2.96], "Sc": [2.95, 2.96, 3.0, 3.07]}, "next_atom_beyond_those_A": 4.02, "Voronoi_volume_A3": 17.6, "from_the_nearest_Sc_site_A": 2.86}, "host_atoms_well_off_their_sites": 2, "over_the_lowest_form_eV": {"r²SCAN": 0.47}}, {"form": "H", "antisites": ["Sc on Al"], "atoms_between_sites": ["Al", "Al"], "Sc_atom_farthest_off_a_site": {"neighbours_A": {"Al": [2.87, 2.87, 2.9, 2.9, 2.91, 2.91, 2.91, 2.91], "Sc": [2.97, 2.97, 2.97, 2.98]}, "next_atom_beyond_those_A": 4.04, "Voronoi_volume_A3": 17.6, "from_the_nearest_Sc_site_A": 2.88}, "host_atoms_well_off_their_sites": 2, "over_the_lowest_form_eV": {"r²SCAN": 0.49}}], "main_hops": [{"hop": 1, "between_forms": ["A", "F"], "atoms_that_move_A": [["Al", 1.93], ["Al", 1.92], ["Al", 1.17], ["Al", 1.14]], "Al_at_the_top": {"neighbours_A": {"Al": [2.41, 2.45, 2.49, 2.49, 2.8], "Sc": [2.63, 2.93, 2.93]}, "next_atom_beyond_those_A": 3.27, "Voronoi_volume_A3": 14.9}, "top_over_its_two_ends_eV": {"r²SCAN": [0.66, 0.2]}, "top_over_the_lowest_form_eV": {"r²SCAN": 0.66}}, {"hop": 2, "between_forms": ["A", "C"], "atoms_that_move_A": [["Al", 2.39], ["Sc", 2.14], ["Al", 1.23]], "Al_at_the_top": {"neighbours_A": {"Al": [2.5, 2.5, 2.51, 2.51, 2.57], "Sc": [2.76]}, "next_atom_beyond_those_A": 3.42, "Voronoi_volume_A3": 16.1}, "top_over_its_two_ends_eV": {"r²SCAN": [0.8, 0.54]}, "top_over_the_lowest_form_eV": {"r²SCAN": 0.8}}], "lowest_route_in_any_direction": {"hops_in_a_repeat": 4, "repeat_A": 4.09, "highest_hop": 2}}], "no_result": "These searches give only an upper bound on the migration barrier along the interface.", "notes_on_the_results": {"doubts": ["For the Sc interstitial, at the interface: the host can rebuild around it into a structure that is 0.63 eV lower in r²SCAN, at the relaxations' settings. That was set aside, so its forms here are only metastable, and a route through rebuilt ones might have a lower top.", "For the Sc interstitial, at the interface: its highest hop along [10-1] moves 5 atoms at once, by 9.5 Å in all, in a cell only 10.0 Å wide, so its barrier may depend on that width.", "For the Sc interstitial, at the interface: its highest hop along [-12-1] moves 5 atoms at once, by 9.5 Å in all, in a cell only 10.0 Å wide, so its barrier may depend on that width.", "For the Sc interstitial, in the perfect crystal: its lowest form has an atom on another element's site, and might come apart.", "For the Sc interstitial, in the perfect crystal: its route in any direction passes a form with an atom on another element's site, and such routes weren't sought systematically."]}, "run_times": ["search for forms and paths on the learned potential PET-MAD, 2 runs (121 atoms): 611 to 3,240 s each on 16 vCPUs (AMD EPYC).", "r²SCAN relaxations of forms, paths and saddles in the DFT code, 43 runs (109 to 121 atoms): 119 to 5,951 s each on 8 vCPUs (AMD EPYC, Intel Xeon).", "search for forms and paths on the learned potential PET-MAD, 18 runs (109 to 121 atoms): 2 to 2,661 s each on 8 vCPUs (AMD EPYC, Intel Xeon).", "r²SCAN single point, with a search for lower electronic states, in the DFT code, 23 runs (108 to 121 atoms): 213 to 5,514 s each on 8 vCPUs (AMD EPYC, Intel Xeon).", "PBEsol stresses of the perfect crystal, for its lattice, in the DFT code (4 atoms): 5 s on 16 vCPUs (AMD EPYC).", "PBEsol single point, with a search for lower electronic states, in the DFT code, 7 runs (108 to 121 atoms): 67 to 701 s each on 8 vCPUs (AMD EPYC, Intel Xeon).", "RPBE stresses of the perfect crystal, for its lattice, in the DFT code (4 atoms): 5 s on 16 vCPUs (AMD EPYC).", "RPBE single point, with a search for lower electronic states, in the DFT code, 7 runs (108 to 121 atoms): 108 to 809 s each on 8 vCPUs (AMD EPYC, Intel Xeon)."]}